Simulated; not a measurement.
{"formula": "Sr4MnTaO8", "space_group": "Cmmm", "property": "dielectric response", "method": {"name": "r²SCAN+U (U = 1.7 eV on Mn) finite displacements for the vibrations and the Born charges, by forces and Berry phases, and HSE06 perturbation theory for the electronic permittivity, at 0 K, in its magnetic order and averaged over that order's domains", "program": "dft", "known_error": "In our tests of this method on magnetic insulators in which HSE06 gave a value, most of them with a U, the electronic permittivity was typically 5% from the measured one (12 crystals, whose mean errors reached 10%), and the static one typically 7% (15, many measured at room temperature, whose mean errors reached 21%)."}, "notes": ["Perturbation theory here doesn't take r²SCAN with spin, so the electronic permittivity is HSE06's, on the same structure.", "The indices and the reflectance, at normal incidence, hold well below the gap and above the vibrations, and the polarisability is by Clausius and Mossotti's relation. A single permittivity is a mean over directions, and the single index and the reflectance follow from the mean electronic permittivity. The principal indices are listed lowest first, and the birefringence is their spread.", "Tensors have x along a and y in the plane of a and b, and a Born tensor is that of the atom at its site's listed position, with a row for each direction of the field. An element's sites are numbered in the structure's order.", "The listed frequencies are harmonic, at Γ and transverse, with each degenerate set given once, and a negative one is imaginary. Stability away from Γ wasn't calculated.", "The values leave out spin–orbit coupling.", "The remaining notes are on the crystal's structure and ground state.", "In our tests on oxides, the gap in r²SCAN with a U missed measured ones by 0.5 eV on average, and was about as often too wide as too narrow.", "r²SCAN+U can choose the wrong magnetic order, or give one to a crystal that really has none."], "caution": "Some of these results are doubtful; see the notes after them.", "values": {"static_permittivity": null, "electronic_permittivity": 3.91, "ionic_permittivity": null, "refractive_index": 1.98, "principal_refractive_indices": [1.959, 1.963, 2.013], "birefringence": 0.054, "reflectance_below_the_gap": 0.108, "electronic_polarisability_Å3_per_formula_unit": 23.4, "static_permittivity_tensor": null, "electronic_permittivity_tensor": [[3.85, 0, 0], [0, 4.05, 0], [0, 0, 3.84]], "born_charges_e": [{"site": "Sr1", "mean": 2.49, "tensor": [[2.24, 0, 0], [0, 2.75, 0], [0, 0, 2.48]]}, {"site": "Sr2", "mean": 2.47, "tensor": [[2.48, 0, 0], [0, 2.7, 0], [0, 0, 2.24]]}, {"site": "Mn", "mean": 3.5, "tensor": [[3.52, 0, 0], [0, 3.46, 0], [0, 0, 3.53]]}, {"site": "Ta", "mean": 6.48, "tensor": [[6.8, 0, 0], [0, 5.91, 0], [0, 0, 6.74]]}, {"site": "O1", "mean": -2.35, "tensor": [[-1.85, 0, 0], [0, -3.38, 0], [0, 0, -1.83]]}, {"site": "O2", "mean": -2.48, "tensor": [[-1.8, 0, 0], [0, -3.82, 0], [0, 0, -1.83]]}, {"site": "O3", "mean": -2.56, "tensor": [[-3.12, 0, -1.16], [0, -1.46, 0], [-1.17, 0, -3.1]]}], "infrared_active_frequencies_cm-1": [85, 104, 123, 124, 134, 185, 193, 212, 222, 225, 242, 268, 272, 364, 369, 377, 473, 520, 619, 620], "permittivity_that_each_adds": null, "other_optical_frequencies_cm-1": [-41, 61, 92, 101, 103, 136, 172, 193, 210, 254, 254, 281, 393, 402, 442, 514, 527, 614, 840], "highest_polar_longitudinal_frequency_cm-1": 736}, "structure": {"cell": {"a": 5.663, "b": 12.419, "c": 5.65}, "sites": [["Sr", "4i", 0, 0.3537, 0], ["Sr", "4j", 0, 0.1425, 0.5], ["Mn", "2a", 0, 0, 0], ["Ta", "2c", 0.5, 0, 0.5], ["O", "4i", 0, 0.1566, 0], ["O", "4j", 0, 0.3376, 0.5], ["O", "8o", 0.2557, 0, 0.2554]], "relaxed_in": "r²SCAN+U (U = 1.7 eV on Mn)", "starting_structure": "a guess, made by putting other elements into another crystal's structure, and relaxing or resizing it with learned potentials"}, "ground_state": {"method": "r²SCAN+U", "program": "dft", "energy_above_hull_meV_per_atom": 0, "magnetic_order": "antiferromagnetic"}, "notes_on_the_results": {"notes": ["The static permittivity is too unsure to count as a result. A vibration at Γ is imaginary, at 41i cm⁻¹, so in r²SCAN+U the crystal would distort, unless zero-point motion or heat holds it. The ions' response holds only at a minimum. Moving the atoms along the vibration at 41i cm⁻¹ would lower the space group to C2/m. As calculated, the static permittivity would be 24.3 along a, 13.7 along b and 24.0 along c, with a mean of 20.6.", "The lowest optical vibration's kinetic energy is 73% O and 27% Sr, and the highest one's 100% O.", "By site, the lowest vibration's kinetic energy is 27% O2, 23% O1, 23% O3 and 19% Sr2.", "Where the gap without exact exchange is narrow or closed, as it is here, HSE06's electronic permittivity can be far off.", "The structure's symmetry forbids piezoelectricity.", "For comparison, the crystal was relaxed again and calculated wholly in PBEsol, with a U of 3.9 eV on Mn. Its volume there is 1.3% smaller. Its gap on the k-mesh is then 0.85 eV. That gives a mean electronic permittivity of 4.71 and no firm static one, with the lowest vibration at 70i cm⁻¹. That relaxation, and any run in PBEsol with phonons or Berry phases, count in this record's times, but not in its values."]}, "run_times": {"this_property": ["r²SCAN+U finite-difference Γ-point phonons with their ground state (28 atoms, 60 k-points, spin-polarised): 21 min on 16 vCPUs (AMD EPYC).", "r²SCAN+U single point with Berry-phase polarisation, 27 runs (28 atoms, 150 k-points, spin-polarised): 40 s to 2.1 min each on 16 vCPUs, summing to 42 min.", "HSE06 single point (28 atoms, 18 k-points, spin-polarised): 4.9 min on 16 vCPUs (AMD EPYC).", "HSE06 DFPT permittivity and Born charges with their ground state (28 atoms, 18 k-points, further k-points of its own for the field's response, spin-polarised): 8.0 min on 32 vCPUs (AMD EPYC).", "PBEsol+U single point, 2 runs (28 atoms, 24 k-points, spin-polarised): 29 to 36 s each on 4 vCPUs (AMD EPYC).", "PBEsol+U single point, 2 runs (28 atoms, spin-polarised): 20 s (120 k-points) and 29 s (144 k-points) on 16 vCPUs (AMD EPYC).", "PBEsol+U search for the lowest filling of the orbitals (28 atoms, 12 k-points, spin-polarised, light settings): 14 s on 4 vCPUs (AMD EPYC).", "PBEsol+U relaxation (28 atoms, 60 k-points, spin-polarised, 6 steps): 32 s on 16 vCPUs (AMD EPYC).", "PBEsol+U single point with band energies, 3 runs (28 atoms, 120 k-points, spin-polarised): from 33 s (bands at 34 k-points) to 49 s (bands at 105 k-points) on 16 vCPUs (AMD EPYC), summing to 2.0 min.", "PBEsol+U DFPT Γ-point phonons, permittivity and Born charges with their ground state (28 atoms, 60 k-points, further k-points of its own for the field's response, spin-polarised): 5.8 min on 16 vCPUs (AMD EPYC).", "Together these used 25 vCPU-hours."]}}